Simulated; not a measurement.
{"formula": "C6H12CuN6O10", "space_group": "P-1", "property": "electric field gradients and quadrupole couplings", "method": {"name": "r²SCAN+U+rVV10 (U = 3 eV on Cu)", "program": "dft", "known_error": "In our tests on 74 crystals, none a known magnet or with a U, 83 quadrupole couplings lay typically 10% from the measured ones, but small ones can be far off, and in four salts with nearly degenerate d orbitals Fe's Mössbauer splittings were mostly 1.6 to 3 times too large."}, "notes": ["The gradients are for atoms at rest. Vzz is the tensor's principal value of largest size. A coupling is the size of eQVzz/h, for the isotope's tabulated quadrupole moment Q (Stone, IAEA, INDC(NDS)-0833, 2021). A site's number counts its element's sites in the structure's order.", "The gradients are those of the magnetic state, whose order, uneven filling of the orbitals or slight distortion can give a site a gradient or an asymmetry that the structure's symmetry forbids. Where it makes a site's atoms differ, the largest is given. An NQR line leaves out the hyperfine field of that order, which would split it.", "Our tests had no ²H, and no ¹⁴N in a molecule. Where water or a CH₃, NH₃ or NH₄ group turns, a measured coupling is an average, and can be far smaller.", "The remaining notes are on the crystal's structure and ground state.", "In our tests on ten oxides and oxychlorides of divalent Cu, the gap in r²SCAN with a U missed measured ones by 0.4 eV on average, and was from 1.0 too narrow to 0.4 too wide.", "r²SCAN+U+rVV10 can choose the wrong magnetic order, or give one to a crystal that really has none."], "caution": "Some of these results are doubtful; see the notes after them.", "values": {"sites": {"Cu": {"Vzz_1e21_V_per_m2": -19.4, "asymmetry": 0.2, "Vzz_axis": "at 87° to its shortest bond (to O)", "isotope": "63Cu", "quadrupole_coupling_size_MHz": 103, "highest_NQR_line_MHz": 51.9}, "C1": {"Vzz_1e21_V_per_m2": 3.74, "asymmetry": 0.35}, "C2": {"Vzz_1e21_V_per_m2": -1.35, "asymmetry": 0.57}, "C3": {"Vzz_1e21_V_per_m2": 3.67, "asymmetry": 0.41}, "O1": {"Vzz_1e21_V_per_m2": 11.0, "asymmetry": 0.87, "isotope": "17O", "quadrupole_coupling_size_MHz": 6.83, "highest_NQR_line_MHz": 1.85}, "O2": {"Vzz_1e21_V_per_m2": 11.4, "asymmetry": 0.69, "isotope": "17O", "quadrupole_coupling_size_MHz": 7.05, "highest_NQR_line_MHz": 1.96}, "O3": {"Vzz_1e21_V_per_m2": 21.9, "asymmetry": 0.77, "isotope": "17O", "quadrupole_coupling_size_MHz": 13.5, "highest_NQR_line_MHz": 3.72}, "O4": {"Vzz_1e21_V_per_m2": 21.8, "asymmetry": 0.73, "isotope": "17O", "quadrupole_coupling_size_MHz": 13.5, "highest_NQR_line_MHz": 3.74}, "O5": {"Vzz_1e21_V_per_m2": -21.3, "asymmetry": 0.93, "isotope": "17O", "quadrupole_coupling_size_MHz": 13.2, "highest_NQR_line_MHz": 3.52}, "N1": {"Vzz_1e21_V_per_m2": -5.59, "asymmetry": 0.35, "isotope": "14N", "quadrupole_coupling_size_MHz": 2.76, "highest_NQR_line_MHz": 2.31}, "N2": {"Vzz_1e21_V_per_m2": 0.46, "asymmetry": 0.09, "isotope": "14N", "quadrupole_coupling_size_MHz": 0.227, "highest_NQR_line_MHz": 0.175}, "N3": {"Vzz_1e21_V_per_m2": -4.97, "asymmetry": 0.48, "isotope": "14N", "quadrupole_coupling_size_MHz": 2.46, "highest_NQR_line_MHz": 2.14}, "H1": {"Vzz_1e21_V_per_m2": 2.66, "asymmetry": 0.02, "isotope": "2H", "quadrupole_coupling_size_MHz": 0.184, "highest_NQR_line_MHz": 0.139}, "H2": {"Vzz_1e21_V_per_m2": 3.23, "asymmetry": 0.16, "isotope": "2H", "quadrupole_coupling_size_MHz": 0.223, "highest_NQR_line_MHz": 0.176}, "H3": {"Vzz_1e21_V_per_m2": 3.3, "asymmetry": 0.16, "isotope": "2H", "quadrupole_coupling_size_MHz": 0.228, "highest_NQR_line_MHz": 0.18}, "H4": {"Vzz_1e21_V_per_m2": 2.66, "asymmetry": 0.07, "isotope": "2H", "quadrupole_coupling_size_MHz": 0.184, "highest_NQR_line_MHz": 0.141}, "H5": {"Vzz_1e21_V_per_m2": 3.37, "asymmetry": 0.14, "isotope": "2H", "quadrupole_coupling_size_MHz": 0.233, "highest_NQR_line_MHz": 0.183}, "H6": {"Vzz_1e21_V_per_m2": 3.02, "asymmetry": 0.18, "isotope": "2H", "quadrupole_coupling_size_MHz": 0.208, "highest_NQR_line_MHz": 0.166}}}, "structure": {"cell": {"a": 6.771, "b": 6.957, "c": 7.395, "alpha": 89.82, "beta": 69.46, "gamma": 73.59}, "sites": [["Cu", "1a", 0, 0, 0], ["C", "2i", 0.0579, 0.6545, 0.2066], ["C", "2i", 0.1266, 0.7717, 0.3323], ["C", "2i", 0.2839, 0.8802, 0.2139], ["O", "2i", 0.0378, 0.2569, 0.9021], ["O", "2i", 0.2413, 0.9872, 0.0857], ["O", "2i", 0.2554, 0.8255, 0.6969], ["O", "2i", 0.3946, 0.3318, 0.4519], ["O", "2i", 0.4282, 0.5916, 0.8317], ["N", "2i", 0.0903, 0.4613, 0.2236], ["N", "2i", 0.4286, 0.6934, 0.6949], ["N", "2i", 0.4625, 0.8685, 0.2499], ["H", "2i", 0.0266, 0.1132, 0.5794], ["H", "2i", 0.0537, 0.3772, 0.1346], ["H", "2i", 0.1824, 0.3947, 0.3024], ["H", "2i", 0.1949, 0.6771, 0.4262], ["H", "2i", 0.4278, 0.0671, 0.8393], ["H", "2i", 0.503, 0.7876, 0.3541]], "relaxed_in": "r²SCAN+U+rVV10 (U = 3 eV on Cu)", "starting_structure": "a measured one from the Crystallography Open Database"}, "ground_state": {"method": "r²SCAN+U+rVV10", "program": "dft", "energy_above_hull_meV_per_atom": 308, "magnetic_order": "ferromagnetic", "kind_of_order_is_decided_in_this_method": false}, "notes_on_the_results": {"notes": ["By Löwdin's projections, Cu's d orbitals hold 9.23 electrons, and dxy + dx²−y² − (dxz + dyz)/2 − dz² is −0.69, with z along the axis of Vzz. These counts move charge from anions to cations, so they compare only between sites with like neighbours, and to about 0.03 electron. A positive imbalance makes Vzz more positive, but uneven p orbitals, which aren't counted, often outweigh it.", "Where the asymmetry is near 1, Vzz's sign and axis say little.", "The remaining notes are on the crystal's structure and ground state.", "The lowest calculated mixture of competing phases rests on the fitted energy of Cu, with which that metal's compounds are usually off by 0.1 eV for each of its atoms, and seldom by over 0.3. Alloys and other metal-rich compounds of Cu are left out in r²SCAN+U+rVV10, and one of them might lower the mixture.", "The magnetic order is undecided, since the lowest states are too close to rank with confidence.", "The electrons with a U may settle in several states, and this is the lowest that a search found in this cell."]}, "run_times": {"this_property": ["r²SCAN+U+rVV10 single point with electric field gradients (35 atoms, 150 k-points, spin-polarised): 68 s on 16 vCPUs (Intel Xeon).", "r²SCAN+U+rVV10 single point (35 atoms, 150 k-points, spin-polarised): 98 s on 16 vCPUs (Intel Xeon).", "Together these used 44 vCPU-minutes."]}}